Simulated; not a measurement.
{"formula": "Y2InSn", "space_group": "P4/mmm", "property": "Bader charges", "method": {"name": "r²SCAN, with Bader's analysis of the density", "program": "our DFT code", "known_error": "In our tests on over 100 crystals, our DFT code's and VASP's mean charges of an element differed by 0.01 e in the median, and by about 0.3 e at most, in perchlorates, where our DFT code's match a calculation with all the electrons."}, "notes": ["A Bader charge is not an oxidation state: in a salt it's usually smaller, and in an alloy it also counts how the atoms share the space.", "Our own script averages the atoms' charges, and gives any maximum of the density on a bond between two like atoms of a non-metal or metalloid to those atoms.", "Electrons between the atoms, as in an electride, count as an atom's unless the density has a maximum there.", "The values leave out spin–orbit coupling."], "caution": "The crystal's structure or ground state is in some doubt; see the notes after the results.", "structure": {"cell": {"a": 4.883, "c": 4.436}, "sites": [["Y", "2e", 0, 0.5, 0.5], ["In", "1a", 0, 0, 0], ["Sn", "1c", 0.5, 0.5, 0]], "relaxed_in": "r²SCAN", "starting_structure": "a calculated one from the Alexandria database"}, "values": {"mean_charges_e": {"Y": 1.34, "In": -1.15, "Sn": -1.53}, "mean_basin_volumes_Å3": {"Y": 18.7, "In": 32.3, "Sn": 36.1}}, "ground_state": {"method": "r²SCAN", "program": "our DFT code", "energy_above_hull_meV_per_atom": 124, "magnetic_order": "antiferromagnetic"}, "notes_on_the_results": {"notes": ["The remaining notes are on the crystal's structure and ground state.", "Another structure of this formula, one from OQMD in space group Amm2, lies 106 meV per atom below the crystal.", "DFT often gives a metal weak moments that the real one lacks, so this one's may not be real."]}, "run_times": {"this_property": ["Our DFT code, r²SCAN single point with Bader charges (8 atoms, 980 k-points, spin-polarised): 25 s on 16 vCPUs (Intel Xeon)."]}}